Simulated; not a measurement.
{"title": "NF₃ breaking its N–F bond, on bare rutile SnO₂(110)", "sort": "an etchant's dissociation", "process": "chemical etching, by neutral molecules or atoms in a vacuum, with no ions, light or solvent", "equation": "the surface + NF₃(g) → 2 F (each on 1 Sn) + NF (on 1 O)", "notation": "A star marks an atom that is bound to the rest of the solid, a dot a dangling bond, and (g) one molecule or atom in the gas.", "surface": "bare rutile SnO₂(110).", "molecules": ["NF₃, nitrogen trifluoride"], "series": [{"series": "A molecule breaks one of its bonds on a bare surface (the surface: bare rutile SnO₂(110))", "what_changes": "the etchant", "here": "NF₃"}, {"series": "A molecule breaks one of its bonds on a bare surface (the etchant: NF₃)", "what_changes": "the surface and its site", "here": "bare rutile SnO₂(110)"}], "method": {"slab": "The slab was cut from the bulk crystal, with 4 trilayers, of which the lowest 2 are held. Its back is bare and relaxed. For this record DFT relaxed all but the 72 held atoms of the slab's 144 (Sn₄₈O₉₆), in a periodic cell of 11.71 by 11.71 Å at 70° (1.29 nm²) that is 27.5 Å high. The cell's sides and the held atoms' places were set beforehand, with our DFT code, another plane-wave PAW code.", "dft": "Plane-wave PAW DFT in VASP 6.6.1, with a cutoff of 500 eV, the Γ point alone, Gaussian smearing of 0.01 eV and a dipole correction. Each gas is one molecule in a box, at the same cutoff. The PAW datasets are VASP's F_GW_new, N_GW_new, O_GW_new and Sn_d, whose projectors are applied in real space on slabs. Structures were converged on r²SCAN+rVV10's own forces, to 0.03 eV/Å unless a doubt says otherwise, by our optimiser, in which a learned potential only chooses the next point. Each energy is then a single point from a fresh start, with its total moment held at a whole number. Where a closed shell on a slab had orbitals that polarise easily, or a narrow gap, a start with opposed moments was tried too, and a triplet if that won, if the gap was narrow or, in r²SCAN+rVV10, if one atom had filled and empty levels close together. A molecule with a small gap was tried at other total moments. Other methods began from r²SCAN+rVV10's moments, and on a slab kept an open shell's total. The lowest state is given, and that search can miss a lower one. The values in HSE06-D3(BJ), rev-vdW-DF2 and RPBE are such single points on r²SCAN+rVV10's structures, and not those methods' own minima or saddles. RPBE has no dispersion term, so can put a state that dispersion binds, as it does a large adsorbed molecule, far too high. Short launches in RPBE start each run, seed its spins, and print the charges of r²SCAN+rVV10's orbitals, which they then hold still. Their energies and forces, of which VASP can warn, aren't used. HSE06's exact exchange is on VASP's coarser grid (PRECFOCK = Fast), which by an estimate puts about 1% of such cases off by 0.02 to 0.05 eV, or over 10% of a small value.", "search": "Paths were searched with the potential PET-MAD (PET-MAD-S 1.6, learned from r²SCAN without spin), with D3(BJ) added. From 1 choice of reacting atoms it relaxed 116 poses with the bonds half made, tried to climb from 12 of them to saddles, and drove the bonds from 10 other starts, and found 17 paths, repeats included. 2 of the lowest paths were then tried in DFT. The record gives one that runs downhill from the gas if there is one, and otherwise the lowest, preferring those without side reactions. Each saddle has a negative curvature in DFT, and was followed down on both sides. A lower path, or another reaction altogether, may exist. Any barrier between the gas and the path's start wasn't searched for in DFT. Beside those counts, a second search from 30 new starts, with another learned potential, offered DFT no further path. The lowest product was sought from poses of the whole gas, and then by 372 relaxations in another learned potential, with the fragments set down at random sites or as in like cases' products. DFT relaxed 1 of the forms that those searches gave. The times that are listed leave out those searches' runs on the potentials.", "zero_point_terms": "They are harmonic, from the vibrations of 13 atoms at and around the reacting bonds, with all the others held. DFT's are from central differences of 0.03 Å, which soften the turning of an X–H, so that a free H₂'s or HF's reads up to about 200i cm⁻¹. "}, "known_errors": ["This sort of step hasn't been checked against measurements. Where 17 saddles from the same search were set against experiments, mostly for small molecules on silicon and metals, r²SCAN+rVV10's energy from the gas was off by 0.38 eV on average (70% of their mean size), and too low in 16. These checks, and any counts of repeated searches, are from calculations in our DFT code, another code. The quickest 26 of 28 steps that were searched afresh in both codes had the same sort of outcome, though in one a search found only a part of the path. Their r²SCAN+rVV10 barriers and other energies differed by a mean 0.018 eV (under 2%), and by at most 0.05 eV but for two reaction energies (0.13 and 0.28 eV), whose searches probably found different products. The other 2 weren't compared.", "In a random 44 steps with a whole barrier, a harder search from another seed moved that by a mean 0.04 eV (3%), and lowered no highest saddle by over 0.05 eV, but in two it found only a barrier 0.3 or 0.5 eV (5 or 48%) higher. Of eight with a partial or stray path, it lowered one by 1.05 eV (75% of those barriers' mean). Of 11 with no barrier, it gave a saddle in one. ", "Energies are electronic ones, extrapolated to no smearing, with no zero-point, thermal or entropy terms and no spin–orbit coupling. They hold for this slab and coverage, and the slab's size wasn't varied for this case.", "The usual search tries only some starts, at nearby pairs of sites, so for a dissociation it can miss a much easier route, such as an attack from another side or by a farther atom."], "doubts": ["Binding on this face changes with the number of layers. On the bare slab, split water is bound about 0.1 eV (6%) more weakly than with five or six.", "Some of these results are doubtful; see the notes after them."], "reacting_bonds": {"mechanism_searched": "One N–F bond parts. The halves were drawn towards open atoms of the surface, but are free to end anywhere, or to part further.", "site_and_mechanism": "with F drawn to Sn and N to O", "bonds_to_break": ["F146–N145"], "pairs_that_the_search_drew_together": ["Sn115–F146", "O139–N145"]}, "outcome": "One saddle was found on the path. A separate search gave no usable product with just one of the gas's bonds parted.", "values": [{"quantity": "barrier"}, {"quantity": "saddle's energy from the gas", "definition": "The energy of the saddle less that of the reactants apart. It's negative where the saddle lies below the gas's level.", "eV": {"r²SCAN+rVV10": -0.42, "HSE06-D3(BJ)": 0.03, "rev-vdW-DF2": -0.27, "RPBE": 0.36}, "agreement": "The slab's 3 methods with dispersion lie on both sides of zero, and span 0.45 eV, or 107% of r²SCAN+rVV10's value. RPBE, without dispersion, has the opposite sign to r²SCAN+rVV10.", "zero_point_term_to_add_eV": {"r²SCAN+rVV10": 0.01}}, {"quantity": "reverse barrier"}, {"quantity": "largest rise"}, {"quantity": "adsorption energy"}, {"quantity": "reaction energy", "definition": "The energy of the path's end less that of the reactants apart. It's negative where the step releases energy. The product is the minimum in which this path ends, and may not be the lowest.", "eV": {"r²SCAN+rVV10": -3.66, "HSE06-D3(BJ)": -3.5, "rev-vdW-DF2": -3.24, "RPBE": -2.63}, "agreement": "The slab's 3 methods with dispersion agree on the sign, and span 0.42 eV, or 11% of r²SCAN+rVV10's value. RPBE, without dispersion, has the same sign as r²SCAN+rVV10.", "zero_point_term_to_add_eV": {"r²SCAN+rVV10": 0.0}}], "notes": ["A separate search over sites and conformers found no product of this equation alone that lies more than 0.05 eV below this path's.", "In the potential, 7 of the 17 paths that were found reached the product with no saddle."], "states": {"about": "All of these are r²SCAN+rVV10's, unless a key names another method. An atom's number is its place in the cell, and a bonded neighbour is any atom within about 1.3 times the sum of the covalent radii, which at a saddle can be a mere contact. Energies count from the surface before the step, with any arriving gas far away. An imaginary wavenumber is from DFT's curvature along a direction that the optimiser's model gave, so its size is roughly a lower limit. Stiff vibrations are the harmonic ones above 1300 cm⁻¹, of the atoms around the reacting bonds alone. A slab's gap and edges are those of the whole thin slab at its k-points, surface states and underside included, so they aren't the material's own. Where a molecule has no bound empty level, its LUMO is a state of its box. The dipole is the whole cell's, and is positive where its positive end is on top. Bader's charges are from VASP's smooth valence density, in basins that critic2 found, and in tests lay up to 0.23 e from those of our DFT code (about 6% of Si's, and 10% of H's). ", "in_order": [{"state": "the surface before the step", "is": "a minimum", "bonded_neighbours_Å": {"Sn115": "O103 1.99, O133 2.05, O138 2.05, O127 2.05, O132 2.05", "O139": "Sn126 1.98, Sn121 1.98"}, "bader_charges_e": {"Sn115": 2.49, "O139": -1.19}, "gap_eV": {"r²SCAN+rVV10": 1.41, "HSE06-D3(BJ)": 2.39}, "band_edges_from_the_vacuum_eV": {"r²SCAN+rVV10": {"highest_filled": -7.83, "lowest_empty": -6.43}, "HSE06-D3(BJ)": {"highest_filled": -8.66, "lowest_empty": -6.28}}, "dipole_e_Å": -0.03}, {"state": "the arriving gas", "is": "a molecule of NF₃", "lengths_Å": {"F146–N145": 1.38}, "bonded_neighbours_Å": {"N145": "F148 1.38, F147 1.38, F146 1.38", "F146": "N145 1.38"}, "bader_charges_e": {"N145": 0.9, "F146": -0.3}, "homo_lumo_gap_eV": {"r²SCAN+rVV10": 8.01, "HSE06-D3(BJ)": 9.67}}, {"state": "the path's start", "is": "a minimum", "lengths_Å": {"F146–N145": 1.53, "Sn115–F146": 2.37, "O139–N145": 2.9}, "bonded_neighbours_Å": {"Sn115": "O103 2.01, O133 2.05, O138 2.05, O132 2.05, O127 2.05, F146 2.37", "O139": "Sn121 1.99, Sn126 1.99", "N145": "F147 1.33, F148 1.35, F146 1.53", "F146": "N145 1.53, Sn115 2.37"}, "bader_charges_e": {"Sn115": 2.54, "O139": -1.21, "N145": 0.93, "F146": -0.39, "sum over the atoms from the gas": 0.02}, "gap_eV": {"r²SCAN+rVV10": 1.45, "HSE06-D3(BJ)": 2.43}, "dipole_e_Å": 0.32}, {"state": "the saddle", "is": "a saddle", "energy_eV": -0.42, "lengths_Å": {"F146–N145": 1.69, "Sn115–F146": 2.22, "O139–N145": 2.51}, "bonded_neighbours_Å": {"Sn115": "O103 2.03, O127 2.05, O132 2.05, O133 2.07, O138 2.07, F146 2.22", "O139": "Sn121 2.00, Sn126 2.00", "N145": "F147 1.33, F148 1.33, F146 1.69", "F146": "N145 1.69, Sn115 2.22"}, "bader_charges_e": {"Sn115": 2.56, "O139": -1.18, "N145": 0.93, "F146": -0.46, "sum over the atoms from the gas": -0.04}, "gap_eV": {"r²SCAN+rVV10": 1.46, "HSE06-D3(BJ)": 2.44}, "dipole_e_Å": 0.34}, {"state": "the path's end", "is": "a minimum", "energy_eV": -3.66, "lengths_Å": {"F146–N145": 3.69, "Sn115–F146": 1.94, "O139–N145": 1.17}, "stiff_vibrations_per_cm": [1689], "bonded_neighbours_Å": {"Sn115": "F146 1.94, O127 2.07, O132 2.07, O103 2.10, O133 2.11, O138 2.11", "O139": "N145 1.17, Sn121 2.57", "N145": "O139 1.17, F147 1.39", "F146": "Sn115 1.94"}, "bader_charges_e": {"Sn115": 2.6, "O139": -0.66, "N145": 0.94, "F146": -0.73, "sum over the atoms from the gas": -0.78}, "gap_eV": {"r²SCAN+rVV10": 1.37, "HSE06-D3(BJ)": 2.35}, "dipole_e_Å": -0.21, "other_bonds_since_the_reactants": "Sn118–F148 formed, and Sn121–O139, Sn126–O139 and N145–F148 parted"}]}, "structures": {"about": "Positions in Å of the reacting groups and the atoms that hold them, with the vacuum along +z. The minima and saddles are r²SCAN+rVV10's. The slab is periodic in its plane, so two bonded atoms may be printed a cell apart.", "the path's start": "O103 9.78 2.76 15.37; Sn115 9.79 2.75 17.38; Sn118 13.63 -2.75 17.32; Sn121 13.02 0.92 17.72; Sn126 10.39 -0.92 17.72; O127 10.39 4.70 17.61; O132 7.75 2.85 17.62; O133 11.83 2.65 17.58; O138 9.18 0.79 17.56; O139 11.68 0.04 18.90; N145 11.00 2.32 20.54; F146 9.74 2.67 19.75; F147 10.53 1.34 21.30; F148 11.02 3.38 21.39", "the path's end": "O103 9.78 2.75 15.43; Sn115 9.79 2.74 17.53; Sn118 13.63 -2.75 17.52; Sn121 13.18 1.04 17.46; Sn126 10.22 -1.03 17.47; O127 10.42 4.71 17.57; O132 7.73 2.82 17.57; O133 11.89 2.61 17.45; O138 9.19 0.72 17.45; O139 11.81 -0.06 19.32; N145 12.20 -0.35 20.39; F146 10.00 2.45 19.43; F147 11.28 -1.20 21.01; F148 13.47 -2.50 19.44"}, "notes_on_the_results": {"doubts": ["By the path's end, N145–F148 parted too. The search didn't ask for that, and the energies include it."]}, "run_times": ["search for the step's paths with the learned potential PET-MAD and D3(BJ) (148 atoms): 3,426 s on 16 vCPUs (Intel Xeon).", "starts for a second search with the learned potential PET-MAD and D3(BJ) (148 atoms): 455 s on 8 vCPUs (AMD EPYC).", "searches for saddles and their ends with a learned potential, and not DFT (148 atoms): 230 s on one shared H100.", "r²SCAN+rVV10 relaxation in VASP, with the learned potential PET-MAD choosing the steps (144 atoms): 1,544 s on 16 vCPUs (AMD EPYC).", "r²SCAN+rVV10 single point in VASP, after a rough start in RPBE, 7 runs (144 to 148 atoms): 401 to 9,495 s each on 32 vCPUs (AMD EPYC, Intel Xeon).", "r²SCAN+rVV10 relaxation of a molecule in VASP, with the learned potential PET-MAD choosing the steps (4 atoms): 192 s on 8 vCPUs (AMD EPYC).", "r²SCAN+rVV10 single point of a molecule in VASP, after a rough start in RPBE (4 atoms): 182 s on 8 vCPUs (AMD EPYC).", "r²SCAN+rVV10 search for saddles and their ends in VASP, with the learned potential PET-MAD choosing the steps (148 atoms): 12,302 s on 32 vCPUs (AMD EPYC).", "r²SCAN+rVV10 relaxation in VASP, with the learned potential PET-MAD choosing the steps, 3 runs (148 atoms): 774 to 2,285 s each on 32 vCPUs (AMD EPYC, Intel Xeon).", "rev-vdW-DF2 single point of a molecule in VASP, after a rough start in RPBE (4 atoms): 37 s on 8 vCPUs (AMD EPYC).", "RPBE single point of a molecule in VASP, after a rough start in RPBE (4 atoms): 19 s on 8 vCPUs (AMD EPYC).", "HSE06-D3(BJ) single point of a molecule in VASP, after a rough start in RPBE (4 atoms): 32 s on 8 vCPUs (AMD EPYC).", "rev-vdW-DF2 single point in VASP, after a rough start in RPBE, 4 runs (144 to 148 atoms): 1,018 to 1,263 s each on 16 vCPUs (AMD EPYC, Intel Xeon).", "RPBE single point in VASP, after a rough start in RPBE, 4 runs (144 to 148 atoms): 918 to 1,093 s each on 16 vCPUs (AMD EPYC, Intel Xeon).", "HSE06-D3(BJ) single point in VASP, after a rough start in RPBE, 4 runs (144 to 148 atoms): 1,310 to 2,020 s each on 32 vCPUs (AMD EPYC).", "r²SCAN+rVV10 force constants by finite differences in VASP, 4 runs (144 to 148 atoms): 8,783 to 16,293 s each on 32 vCPUs (AMD EPYC).", "r²SCAN+rVV10 force constants by finite differences in VASP (4 atoms): 621 s on 8 vCPUs (AMD EPYC)."]}